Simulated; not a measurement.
{"formula": "ScAu2Zn3", "space_group": "P6/mmm", "property": "orbital make-up of the electronic states", "method": {"name": "r²SCAN, with Löwdin's projections of the states", "program": "our DFT code", "known_error": "In our tests on 61 crystals, our DFT code and VASP agreed within 0.05 eV on a centre and 1 point on a share nine times in ten, but another choice of orbitals often changes a share by 10 to 60% of itself, and typically moves a centre by 0.1 eV, or by 0.3 for an early metal's d and 0.7 for a metal's p."}, "notes": ["Our DFT code projects the states on free atoms' orbitals, made orthogonal by Löwdin's method, and our own script averages over energy, so counts and shares are approximate.", "A shell's centre is the mean energy of the middle 80% of its filled states, over all its element's atoms, and its marks are the means around their 10% and 90% points. Its count includes its share of the bonds, so a formally empty shell has one too.", "In our tests against measurement (in arXiv:1505.05245 and arXiv:2007.11150), r²SCAN put the d states of Zn and Cd 1.6 to 3.2 eV too high.", "Energies are from the Fermi level, and states are counted down to −12 eV, or −17 for Sc 3d and Zn 3d. A shell may have gaps between its marks, so its centre is a mean and needn't be a level. Weight in a distant band can pull a mark far out, and the centre too.", "Densities of states are of both spins, and are converged to about 5%, except beside narrow peaks and in dips. Those at the Fermi level are averaged over about 0.1 eV, so beside a steep edge they take in its tail.", "The d shell of Sc is wide enough to take in part of the neighbours' states, so its weight in the filled states and at the Fermi level can be too high.", "These states are calculated without spin–orbit coupling, which would split Au 5d."], "caution": "Some of these results are doubtful; see the notes after them.", "values": {"filled_shells": {"Sc 3d": {"electrons_per_atom": 2.0, "centre_eV": -1.97, "lower_mark_eV": -6.5, "upper_mark_eV": -0.2}, "Au 5d": {"electrons_per_atom": 9.7, "centre_eV": -5.38, "lower_mark_eV": -7.1, "upper_mark_eV": -3.9}, "Zn 3d": {"electrons_per_atom": 10.0, "centre_eV": -7.77, "lower_mark_eV": -8.4, "upper_mark_eV": -6.9}}, "states_at_the_fermi_level_per_eV_per_atom": 0.31, "mean_states_per_eV_per_atom_in_ranges_from_the_fermi_level": {"−1.5 to 0 eV": 0.38, "−0.3 to 0 eV": 0.35, "0 to 0.3 eV": 0.29, "0 to 1.5 eV": 0.36}, "shares_at_the_fermi_level_percent": {"Sc 3d": 48, "Au 5d": 5, "Zn 3d": 1, "the rest": 47}, "states_at_the_fermi_level_per_eV_per_atom_of_its_element": {"Sc 3d": 0.87, "Au 5d": 0.045, "Zn 3d": 0.005}}, "structure": {"cell": {"a": 5.126, "c": 4.457}, "sites": [["Sc", "1a", 0, 0, 0], ["Au", "2c", "1/3", "2/3", 0], ["Zn", "3g", 0.5, 0, 0.5]], "relaxed_in": "r²SCAN", "starting_structure": "a calculated one from the Alexandria database"}, "ground_state": {"method": "r²SCAN", "program": "our DFT code", "energy_above_hull_meV_per_atom": 25, "magnetic_order": "none"}, "notes_on_the_results": {"notes": ["Within 1.5 eV of the Fermi level the density of states, per eV and atom and averaged over about 0.1 eV, is highest (0.51) at −0.45 eV. Within 1.5 eV of the Fermi level it is lowest (0.28) at +0.05 eV.", "The rest of the states lies in shells that aren't named, such as most elements' outer s, or in no orbital, as between the atoms. At the Fermi level it is so large that the named shells are a poor description. Most metals' empty p shells aren't projected on, so their neighbours' counts and shares take in part of that weight."]}, "run_times": {"this_property": ["Our DFT code, r²SCAN single point with density of states (6 atoms, 8×8×8 k-mesh, 15×15×15 k-mesh for the density of states): 31 s on 4 vCPUs (AMD EPYC)."]}}